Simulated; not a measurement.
{"formula": "Ca2MnF6", "space_group": "P4_2/mnm", "property": "Bader charges", "method": {"name": "r²SCAN+U (U = 1.7 eV on Mn), with Bader's analysis of the density", "program": "our DFT code", "known_error": "In our tests on over 100 crystals, our DFT code's and VASP's mean charges of an element differed by 0.01 e in the median, and by about 0.3 e at most, in perchlorates, where our DFT code's match a calculation with all the electrons."}, "notes": ["A Bader charge is not an oxidation state: in a salt it's usually smaller, and in an alloy it also counts how the atoms share the space.", "Our own script averages the atoms' charges, and gives any maximum of the density on a bond between two like atoms of a non-metal or metalloid to those atoms.", "The remaining notes are on the crystal's structure and ground state.", "In our tests on five chlorides and bromides, the gap in r²SCAN with a U was up to 1.5 eV too narrow. We have tested no fluoride, whose gap may be several eV too narrow.", "r²SCAN+U can choose the wrong magnetic order, or give one to a crystal that really has none."], "caution": "The crystal's structure or ground state is in some doubt; see the notes after the results.", "values": {"mean_charges_e": {"Ca": 1.69, "Mn": 1.66, "F": -0.84}, "mean_basin_volumes_Å3": {"Ca": 11.9, "Mn": 10.3, "F": 16.7}}, "structure": {"cell": {"a": 5.075, "c": 10.419}, "sites": [["Ca", "4e", 0, 0, 0.3339], ["Mn", "2a", 0, 0, 0], ["F", "4f", 0.2961, 0.2961, 0], ["F", "8j", 0.3113, 0.3113, 0.3405]], "relaxed_in": "r²SCAN+U (U = 1.7 eV on Mn)", "starting_structure": "a calculated one from the Alexandria database"}, "ground_state": {"method": "r²SCAN+U", "program": "our DFT code", "energy_above_hull_meV_per_atom": 60, "magnetic_order": "ferromagnetic", "kind_of_order_is_decided_in_this_method": false}, "notes_on_the_results": {"notes": ["The remaining notes are on the crystal's structure and ground state.", "The magnetic order is undecided, since the lowest states are too close to rank with confidence.", "The gap depends on the order: in r²SCAN+U and on the same k-points, another state, with opposed spins and no net moment, has a gap that is 0.24 eV wider."]}, "run_times": {"this_property": ["Our DFT code, r²SCAN+U single point with Bader charges (18 atoms, 144 k-points, spin-polarised): 86 s on 4 vCPUs (AMD EPYC)."]}}